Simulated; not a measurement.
{"formula": "SrBiNbO6", "space_group": "P-31c", "property": "infrared spectrum", "method": {"name": "r²SCAN, from the harmonic vibrations at Γ and the Born charges", "program": "dft", "known_error": "In our tests of r²SCAN on 200 measured infrared and Raman lines of 41 crystals, half of the frequencies were within 1.6% and nine in ten within 7%, soft ones worst, but no intensity was compared with a measurement."}, "notes": ["By symmetry, the optical modes are 3A1g + 8Eg, seen in Raman spectra alone; 5A2u + 9Eu, seen in infrared spectra alone; and 4A1u + 5A2g, seen in neither.", "Only a few kinds of bond are examined in naming a mode's motion, so it may also stretch others.", "The lines are at their harmonic, transverse frequencies. Stability away from Γ wasn't calculated. Intensities are areas, averaged over directions and for a mole of the formula as it's written. A relative one has the largest as 100, and is null where symmetry forbids the line. Brackets give the direction of the field that is absorbed. Only the main shares of the kinetic energy are given.", "The values leave out spin–orbit coupling.", "The remaining notes are on the crystal's structure and ground state.", "The gap in r²SCAN is typically 20 to 30% too narrow, by our tests."], "caution": "Some of these results are doubtful; see the notes after them.", "structure": {"cell": {"a": 5.479, "c": 10.586}, "sites": [["Sr", "2b", 0, 0, 0], ["Bi", "2c", "1/3", "2/3", 0.25], ["Nb", "2d", "2/3", "1/3", 0.25], ["O", "12i", 0.0139, 0.386, 0.6436]], "relaxed_in": "r²SCAN", "starting_structure": "a calculated one from the Alexandria database"}, "values": {"infrared_active_lines": 14, "strongest_line_cm-1": 233, "its_intensity_km_per_mol": 3144, "total_intensity_km_per_mol": 8922, "highest_polar_longitudinal_frequency_cm-1": 644, "lines": [{"frequency_cm-1": 45, "symmetry": "A2g", "relative_intensity": null, "raman_active": false, "kinetic_energy": "Bi 65%, Nb 33%"}, {"frequency_cm-1": 50, "symmetry": "A2u (∥ c)", "relative_intensity": 0, "raman_active": false, "kinetic_energy": "Nb 50%, Bi 42%"}, {"frequency_cm-1": 57, "symmetry": "Eg", "relative_intensity": null, "raman_active": true, "kinetic_energy": "Bi 55%, Nb 23%, O 21%"}, {"frequency_cm-1": 84, "symmetry": "A2g", "relative_intensity": null, "raman_active": false, "kinetic_energy": "Nb 49%, O 26%, Bi 25%"}, {"frequency_cm-1": 104, "symmetry": "Eu (⊥ c)", "relative_intensity": 0, "raman_active": false, "kinetic_energy": "Sr 97%"}, {"frequency_cm-1": 120, "symmetry": "Eu (⊥ c)", "relative_intensity": 4, "raman_active": false, "kinetic_energy": "Sr 82%"}, {"frequency_cm-1": 122, "symmetry": "A2u (∥ c)", "relative_intensity": 4, "raman_active": false, "kinetic_energy": "Sr 59%, O 33%"}, {"frequency_cm-1": 150, "symmetry": "Eu (⊥ c)", "relative_intensity": 3, "raman_active": false, "kinetic_energy": "O 96%"}, {"frequency_cm-1": 167, "symmetry": "A1u", "relative_intensity": null, "raman_active": false, "kinetic_energy": "Sr 99%"}, {"frequency_cm-1": 179, "symmetry": "Eg", "relative_intensity": null, "raman_active": true, "kinetic_energy": "O 95%"}, {"frequency_cm-1": 215, "symmetry": "A2u (∥ c)", "relative_intensity": 0, "raman_active": false, "kinetic_energy": "O 69%, Sr 17%"}, {"frequency_cm-1": 231, "symmetry": "A2g", "relative_intensity": null, "raman_active": false, "kinetic_energy": "O 92%"}, {"frequency_cm-1": 233, "symmetry": "Eu (⊥ c)", "relative_intensity": 100, "raman_active": false, "kinetic_energy": "O 72%, Nb 26%"}, {"frequency_cm-1": 239, "symmetry": "Eg", "relative_intensity": null, "raman_active": true, "kinetic_energy": "O 52%, Nb 46%"}, {"frequency_cm-1": 251, "symmetry": "Eu (⊥ c)", "relative_intensity": 5, "raman_active": false, "kinetic_energy": "Nb 39%, Bi 37%, O 23%"}, {"frequency_cm-1": 254, "symmetry": "A1u", "relative_intensity": null, "raman_active": false, "kinetic_energy": "O 100%"}, {"frequency_cm-1": 255, "symmetry": "Eg", "relative_intensity": null, "raman_active": true, "kinetic_energy": "O 48%, Bi 35%, Nb 18%"}, {"frequency_cm-1": 278, "symmetry": "A1g", "relative_intensity": null, "raman_active": true, "kinetic_energy": "O 100%"}, {"frequency_cm-1": 398, "symmetry": "Eu (⊥ c)", "relative_intensity": 81, "raman_active": false, "kinetic_energy": "O 98%", "motion": "stretches Nb–O"}, {"frequency_cm-1": 407, "symmetry": "Eg", "relative_intensity": null, "raman_active": true, "kinetic_energy": "O 99%", "motion": "stretches Nb–O"}, {"frequency_cm-1": 460, "symmetry": "Eu (⊥ c)", "relative_intensity": 32, "raman_active": false, "kinetic_energy": "O 93%", "motion": "stretches Bi–O"}, {"frequency_cm-1": 472, "symmetry": "Eg", "relative_intensity": null, "raman_active": true, "kinetic_energy": "O 92%", "motion": "stretches Bi–O"}, {"frequency_cm-1": 478, "symmetry": "A2g", "relative_intensity": null, "raman_active": false, "kinetic_energy": "O 97%", "motion": "stretches Bi–O"}, {"frequency_cm-1": 481, "symmetry": "Eu (⊥ c)", "relative_intensity": 18, "raman_active": false, "kinetic_energy": "O 98%", "motion": "stretches Nb–O"}, {"frequency_cm-1": 484, "symmetry": "A2u (∥ c)", "relative_intensity": 3, "raman_active": false, "kinetic_energy": "O 95%", "motion": "stretches Bi–O"}, {"frequency_cm-1": 487, "symmetry": "Eg", "relative_intensity": null, "raman_active": true, "kinetic_energy": "O 99%", "motion": "stretches Nb–O"}, {"frequency_cm-1": 492, "symmetry": "A2u (∥ c)", "relative_intensity": 31, "raman_active": false, "kinetic_energy": "O 80%", "motion": "stretches Nb–O"}, {"frequency_cm-1": 566, "symmetry": "Eu (⊥ c)", "relative_intensity": 0, "raman_active": false, "kinetic_energy": "O 95%", "motion": "stretches Bi–O"}, {"frequency_cm-1": 569, "symmetry": "A1g", "relative_intensity": null, "raman_active": true, "kinetic_energy": "O 100%", "motion": "stretches Bi–O"}, {"frequency_cm-1": 571, "symmetry": "A1u", "relative_intensity": null, "raman_active": false, "kinetic_energy": "O 99%", "motion": "stretches Bi–O"}, {"frequency_cm-1": 574, "symmetry": "Eg", "relative_intensity": null, "raman_active": true, "kinetic_energy": "O 94%", "motion": "stretches Bi–O"}, {"frequency_cm-1": 612, "symmetry": "A2g", "relative_intensity": null, "raman_active": false, "kinetic_energy": "O 81%", "motion": "stretches Nb–O"}, {"frequency_cm-1": 688, "symmetry": "A1g", "relative_intensity": null, "raman_active": true, "kinetic_energy": "O 100%", "motion": "stretches Nb–O"}, {"frequency_cm-1": 690, "symmetry": "A1u", "relative_intensity": null, "raman_active": false, "kinetic_energy": "O 100%", "motion": "stretches Nb–O"}]}, "ground_state": {"method": "r²SCAN", "program": "dft", "energy_above_hull_meV_per_atom": 87, "magnetic_order": "none"}, "notes_on_the_results": {"notes": ["The second strongest line, at 398 cm⁻¹, is 81% as strong as the strongest, so a small error could make them change places.", "The Born charges, as means over directions and each element's atoms, are 2.75 for Sr, 4.57 for Bi, 6.21 for Nb and −2.25 for O. A line's dipole needn't follow from the mean Born charges, since their principal values run from 2.45 to 5.63 for Bi, from 3.49 to 7.57 for Nb and from −3.81 to −1.14 for O."]}, "run_times": {"this_property": ["r²SCAN DFPT Γ-point phonons, permittivity and Born charges with their ground state (18 atoms, 75 k-points, further k-points of its own for the field's response): 1.7 min on 16 vCPUs (Intel Xeon)."]}}